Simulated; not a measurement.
{"formula": "LiAlGe", "space_group": "F-43m", "property": "point defect", "of": {"defect": "N on Ge's site"}, "method": {"name": "r²SCAN supercell at one k-point, searched from several starting structures in PBEsol, corrected for its size, and set against HSE06's band edges", "program": "VASP 6.6.1, with our DFT code for the band edges and the permittivity, and pydefect 0.10.1 for the correction"}, "notes": ["Charges from +1 to −1 were calculated, in a supercell of 48 atoms whose images lie 10.3 Å apart. There, at one mean-value k-point, away from Γ, VASP relaxed twelve defect structures with PBEsol, and then, with r²SCAN, the best at each charge that the defect held. A relaxation stops, often at its first step in the second functional, once it is predicted to gain under 4 meV more in the first or 8 meV in the second, and that gain is counted. One that runs out of steps may have up to 50 meV left. The size correction (after Kumagai and Oba) uses a static permittivity of 16.9.", "N₂ is taken as no richer than at 1000 K and 1 bar, and all else is at 0 K.", "Only the nearest neighbours are listed, so longer bonds may be left out."], "caution": "Some of these results are doubtful; see the notes after them.", "values": {"host_band_gap_eV": 0.42, "stable_charges": [1, 0], "transition_levels": [{"charges": "+1/0", "above_valence_band_eV": 0.28, "below_conduction_band_eV": 0.14}], "formation_energy_with_fermi_level_at_valence_band_top_eV": {"+1": 3.43, "0": 3.71}, "formation_energy_with_fermi_level_in_mid_gap_eV": 3.64, "growth_for_these_energies": {"favours_the_defect": "most", "chemical_potentials_from_elements_at_0_K_eV": {"N": -3.21, "Ge": -0.69}, "in_equilibrium_with": ["solid Li₅AlGe₂ from our own calculations", "solid LiAl from the Materials Project", "solid AlN from the Materials Project"]}, "unpaired_electrons": {"+1": 0, "0": 1}}, "structure": {"cell": {"a": 5.968}, "sites": [["Li", "4a", 0, 0, 0], ["Al", "4b", 0.5, 0.5, 0.5], ["Ge", "4c", 0.25, 0.25, 0.25]], "relaxed_in": "r²SCAN", "starting_structure": "a measured one from the Crystallography Open Database"}, "ground_state": {"method": "r²SCAN", "program": "our DFT code", "energy_above_hull_meV_per_atom": 0, "magnetic_order": "none"}, "notes_on_the_results": {"notes": ["Aligned by the mean electrostatic potential, HSE06's valence-band top lies 0.14 eV below r²SCAN's, and its conduction-band bottom level with r²SCAN's, whose gap is 0.28 eV with the supercell's settings. Unless it is said below, a deep level stays put while those edges move, so its depth changes by that edge's shift.", "At a charge of 0 the electron has a wide orbital made of the band's own states, so that electron's energy is counted from the conduction-band bottom, and moves with it from r²SCAN to HSE06.", "At a charge of +1, it has 2 Al at 1.96 Å and 4 Li at 2.07 to 2.36 Å, where Ge had 4 Li at 2.58 Å and 4 Al at 2.58 Å (of which 2 Al are now 3.43 to 3.50 Å away), and lies 0.6 Å off the site. At a charge of 0, with one unpaired electron and 51% of the atoms' spin on two Al and one N, it has 2 Al at 1.94 Å and 4 Li at 2.07 to 2.30 Å, where Ge had 4 Li at 2.58 Å and 4 Al at 2.58 Å (of which 2 Al are now 3.49 Å away), and lies 0.7 Å off the site, and 2 Li atoms have moved 0.8 Å towards the defect's site.", "At a charge of −1 the extra electrons spread widely from each of the search's usual starting structures that settled in PBEsol, whose conduction band lies too low. So three distorted starting structures were relaxed again at a k-point where that band lies 0.70 eV higher. None gave a settled structure with those electrons localised in the gap. A DX centre isn't ruled out.", "With the Fermi level at the valence-band top, the formation energy is 4.25 eV at a charge of −1. By these runs that charge is never stable, and in a larger cell the defect may not keep it.", "The remaining notes are on the crystal's structure and ground state.", "Learned potentials relaxed some other structures of this formula and put them higher, and DFT didn't calculate them, so one may still be lower.", "In r²SCAN, a gap as narrow as this crystal's is often half the real one, or less."], "on_the_method": {"known_error": "Twenty donors' levels were 0.15 eV from measured ones on average, but the seven deeper than 0.1 eV were 0.4 off and the worst 1.4; formation energies were 0.5 eV off for Schottky and Frenkel pairs, nearly all in halides, and a like calculation of neutral oxygen vacancies was 0.8 eV off."}}, "run_times": {"this_property": ["Our DFT code, r²SCAN single point (3 atoms, 6×6×6 k-mesh): 4 s on 4 vCPUs (AMD EPYC).", "Our DFT code, HSE06 single point with band energies (3 atoms, 7×7×7 k-mesh, bands at 2 k-points): 19 s on 16 vCPUs (AMD EPYC).", "Our DFT code, r²SCAN single point with band energies (3 atoms, 7×7×7 k-mesh, bands at 4 k-points): 5 s on 4 vCPUs (AMD EPYC).", "Our DFT code, r²SCAN DFPT Γ-point phonons, permittivity and Born charges with their ground state (3 atoms, 7×7×7 k-mesh, 10×10×10 k-mesh for the density and further k-points of its own for the field's response): 20 s on 4 vCPUs (AMD EPYC).", "pydefect, finite-size charge corrections, 11 runs: 2 to 3 s each on 4 vCPUs (AMD EPYC), summing to 27 s.", "Its runs, timed or not, include those on the perfect crystal, and any on an element, but not those behind its hull of competing phases."]}}